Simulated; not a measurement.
{"material": "amorphous ZrO₂", "defect": "Ba in place of Zr", "method": "These results are calculated by density functional theory, in the hybrid HSE06 unless a key names another functional. The film is modelled by 6 periodic cells, with no surface, which were chosen from 12 for a low energy and a wide gap. First the learned potential PET-MAD-S 1.6 quenched them from the melt at about 70 K/ps, with springs to keep hot anions from pairing. r²SCAN then aged each by keeping whichever of over 100 local disturbances lowered it, and r²SCAN+rVV10 relaxed it to zero stress. Plain r²SCAN then relaxed its atoms once more. Each site is a random Zr atom of a cell. The film only relaxes about the defect, and isn't melted or annealed with it, so an impurity that was there during growth may be bonded otherwise. Our plane-wave PAW DFT code relaxed each charge at fixed volume and spin, first in r²SCAN (500 eV) from distorted starts and from the neighbouring charges' structures, and then in HSE06 (450 eV) from the best of those, at Γ. Spin–orbit coupling and zero-point motion are left out. Charged cells have Kumagai and Oba's correction, and vertical levels that of Gake et al., both in our own code, with the film's dielectric constants from perturbation theory in r²SCAN, at Γ in one to three of its cells.", "known_error": "In our tests, mostly on vacancies, H and main-group guests in oxides and nitrides, a site's thermodynamic level in HSE06 moved by 0.05 eV in VASP at the same structures (root mean square), by 0.2 in a cell four times as large, and by 0.2 with 60% more starts, which moved a mean of six sites by 0.1. Most hardly moved, and a few by 1 eV or more. Those starts moved HSE06's vertical levels by 0.4 eV, and formation energies in both HSE06 and r²SCAN by 0.2, apart from two sites in Si₃N₄. Where we compared them, HSE06's gaps of such cells lay from about 1.5 eV under measured ones (SiO₂ and AlN) to about 1 over (Nb₂O₅), so whether a level near an edge is in a real film's gap isn't settled.", "check_against_measurements": "In HSE06, eleven vertical levels in amorphous oxides were 0.9 eV from measured absorption, photoemission and detrapping energies (root mean square), which misses our bar of 0.6, though an absorption also has the attraction that these leave out. The error in a change was 1.2 eV, against 2.1 for predicting none. HSE06's thermodynamic levels in two silicate glasses failed against redox potentials in melts: under 80% of pairs were in order, and changes were worse than predicting none. A melt compensates each charge and these cells don't, and the errors follow the defect's charge, by about 1 eV for each unit.", "definitions": "A level is the Fermi level at which two relaxed charges are equal in energy, whatever barrier lies between them. A vertical level keeps the atoms of its first charge, and has no attraction between electron and hole. Each method's edges are its own highest filled and lowest empty levels of the same cell with nothing added. They can be tail states, and they and the film's own traps can lie on the miscoordinated atoms that a fast quench leaves. U is the level at which a charge gains an electron less that at which it loses one. It is given only at sites where every carrier is on or beside the defect, and the spin on the Ba changes in both steps with no bond between anions made or broken, so its mean needn't be the difference of the mean levels. A carrier counts as spread if under about half of it lies in a sphere of 15 atoms' volume. So small a cell can't hold a shallow, hydrogen-like state. A state with no unpaired electron is spin-restricted. Each method has its own state of each charge, which is the lowest that it found, except that one with a spread carrier has to be 0.7 eV lower to count, and one with a carrier trapped elsewhere 0.5 eV. Charges that weren't tried can be lower, as the film itself can trap further carriers. A bond is any contact within 0.45 Å of the covalent radii's sum that no third atom bridges at over 80°. Formation energies have the Fermi level at the method's own valence edge, and exchange atoms with bcc Ba and ω-Zr. They leave out what the glass itself gained, where undoing the defect shows a gain. If the Ba held all the change, its formal valence would be the charge plus 4. An atom's spin or share is that in its Voronoi cell.", "charges_tried": ["0", "−1", "−2"], "site": "1 of 6", "place_angstrom": [3.96, 6.89, 4.46], "bonds_of_the_Zr_that_was_there_in_r2scan": "O at 2.02, O at 2.02, O at 2.11, O at 2.14, O at 2.24, O at 2.25, O at 2.51 Å", "the_host_cells_atoms_by_number_of_bonds_in_r2scan": {"O": {"2": 1, "3": 48, "4": 23}, "Zr": {"5": 1, "6": 12, "7": 23}}, "structure_before_relaxing_made_from_the_r2scan_host": {"lattice_angstrom": [[10.781, -0.243, 0.271], [-0.239, 11.402, 0.036], [0.272, 0.034, 10.858]], "positions_angstrom": {"O1": [11.08, 0.84, 10.55], "O2": [0.97, 1.37, 7.25], "O3": [10.12, 6.13, 8.56], "O4": [5.57, 4.63, 1.1], "O5": [1.54, 9.35, 1.35], "O6": [9.0, 8.12, 9.72], "O7": [5.75, 11.24, 7.45], "O8": [2.54, 5.81, 5.42], "O9": [9.94, 6.13, 0.72], "O10": [10.01, 3.56, 1.99], "O11": [0.52, 10.02, 9.43], "O12": [8.1, 4.27, 5.64], "O13": [11.04, 8.69, 3.85], "O14": [5.45, 4.95, 3.89], "O15": [10.36, 9.97, 7.36], "O16": [4.99, 7.62, 0.93], "O17": [-0.52, 7.84, 6.15], "O18": [5.62, 1.86, 1.36], "O19": [8.41, 4.07, 10.84], "O20": [6.07, 11.73, 3.92], "O21": [2.15, 5.17, 8.2], "O22": [10.06, 2.67, 4.63], "O23": [7.68, 6.67, 6.72], "O24": [0.89, 3.88, 10.21], "O25": [4.41, 1.62, 6.08], "O26": [2.54, 5.73, 0.32], "O27": [3.29, 10.88, 4.7], "O28": [9.12, -0.2, 4.6], "O29": [1.23, 0.35, 2.14], "O30": [2.76, -0.11, 10.47], "O31": [3.28, 3.02, 0.6], "O32": [5.83, 7.79, 3.59], "O33": [5.27, 1.02, 9.83], "O34": [-0.43, 5.56, 4.37], "O35": [0.93, 6.89, 2.11], "O36": [8.14, 5.87, 2.97], "O37": [4.39, 6.22, 8.71], "O38": [1.71, 8.08, 8.19], "O39": [9.53, 9.22, 1.45], "O40": [6.79, 6.54, 9.44], "O41": [3.18, 8.34, 5.77], "O42": [7.19, 1.91, 5.92], "O43": [7.02, 2.24, 8.62], "O44": [8.09, 4.61, 8.17], "O45": [1.83, 4.36, 2.76], "O46": [7.95, 9.43, 6.35], "O47": [5.34, 3.95, 9.29], "O48": [3.11, 2.7, 8.68], "O49": [8.62, 0.52, 7.54], "O50": [9.14, 12.41, 2.06], "O51": [3.34, 8.42, 10.37], "O52": [5.46, 3.86, 6.73], "O53": [7.6, 7.27, 0.99], "O54": [1.35, 13.51, 4.16], "O55": [4.26, 8.84, 8.1], "O56": [7.71, 1.47, 0.09], "O57": [8.6, 8.17, 4.15], "O58": [2.2, 3.26, 6.22], "O59": [4.01, -0.4, 2.04], "O60": [6.9, -1.09, 1.78], "O61": [2.76, 11.06, 7.49], "O62": [4.19, 2.66, 3.62], "O63": [8.66, 10.75, 9.94], "O64": [9.89, 2.33, 8.91], "O65": [3.8, 6.16, 2.57], "O66": [6.35, 9.64, 9.93], "O67": [5.17, 6.74, 6.21], "O68": [7.3, 2.79, 3.3], "O69": [0.91, -0.24, 4.74], "O70": [3.38, 8.62, 3.16], "O71": [10.54, 3.9, 6.92], "O72": [5.75, 9.67, 5.21], "Zr73": [6.19, 6.28, 2.16], "Zr74": [4.95, 2.17, 7.93], "Zr75": [7.76, 9.18, 0.33], "Zr76": [7.16, 0.15, 9.12], "Zr77": [3.02, 6.83, 7.28], "Zr78": [8.75, 6.02, 10.06], "Zr79": [9.77, 7.43, 2.54], "Zr80": [0.27, 10.77, 0.55], "Zr81": [10.62, 0.96, 3.77], "Zr82": [2.57, 9.82, 9.11], "Zr83": [2.13, -1.22, 3.24], "Zr84": [5.73, 3.05, 4.8], "Zr85": [5.13, 9.99, 3.16], "Zr86": [10.4, 0.12, 8.64], "Zr87": [6.22, 5.5, 7.68], "Zr88": [3.86, 4.08, 2.33], "Zr89": [1.07, 3.33, 8.03], "Zr90": [9.64, 2.4, 0.26], "Zr91": [5.27, 7.92, 9.79], "Zr92": [7.38, -0.11, 5.74], "Zr93": [7.01, 7.96, 5.35], "Zr94": [8.51, 2.8, 7.26], "Zr95": [2.76, 7.63, 1.37], "Zr96": [10.51, 8.19, 8.39], "Zr97": [3.4, 4.5, 9.7], "Zr98": [1.14, 4.1, 4.72], "Zr99": [0.68, 5.1, 1.08], "Zr100": [4.07, 1.07, 11.47], "Zr101": [4.12, 10.05, 6.43], "Zr102": [8.82, 4.11, 3.72], "Zr103": [6.63, 3.13, 10.69], "Zr104": [2.4, 1.22, 5.74], "Zr105": [7.3, 1.0, 2.21], "Zr106": [9.49, 5.68, 6.56], "Zr107": [9.9, 9.42, 5.4], "Ba108": [3.96, 6.89, 4.46]}}, "gap_in_hse06_ev": 5.28, "gap_in_r2scan_ev": 4.11, "levels": [{"charges": "0/−1", "above_valence_edge_in_hse06_ev": 1.62, "below_conduction_edge_in_hse06_ev": 3.66, "above_valence_edge_in_r2scan_ev": 0.67, "notes_on_hse06": ["Here the spin changes on the atoms beside the Ba, and hardly on the Ba itself."]}, {"charges": "−1/−2", "above_valence_edge_in_hse06_ev": 1.57, "below_conduction_edge_in_hse06_ev": 3.71, "above_valence_edge_in_r2scan_ev": 0.85, "notes_on_hse06": ["Here the spin changes on the atoms beside the Ba, and hardly on the Ba itself."]}, {"charges": "0/−2", "above_valence_edge_in_hse06_ev": 1.59, "below_conduction_edge_in_hse06_ev": 3.69, "above_valence_edge_in_r2scan_ev": 0.76}], "vertical_levels": [{"from_charge": "−1", "to_charge": "−2", "above_valence_edge_in_hse06_ev": 3.03, "below_conduction_edge_in_hse06_ev": 2.25}, {"from_charge": "−2", "to_charge": "−1", "above_valence_edge_in_hse06_ev": 0.22, "below_conduction_edge_in_hse06_ev": 5.06}], "states_in_hse06": [{"charge": "0", "unpaired_electrons": 0, "carriers": "on or beside the defect", "lowest_of_the_charges_tried_at_fermi_levels": "below 1.59 eV", "formation_energy_in_r2scan_ev": 7.12, "bonds_of_the_added_Ba": "O at 2.47, O at 2.53, O at 2.61, O at 2.65, O at 2.68, O at 2.76, O at 2.88, O at 2.91 Å", "new_bonds_between_anions": ["O8–O21 at 1.46 Å"], "other_minima": [{"uncorrected_energy_over_this_in_hse06_ev": 0.5, "unpaired_electrons": 2, "carriers": "some trapped elsewhere in the film"}], "unpaired_electrons_tried_in_either_method": [0, 2], "starts": {"HSE06": 3, "r²SCAN": 17}, "largest_force_ev_per_angstrom": 0.03, "relaxed_positions_of_atoms_that_moved_over_0.15_angstrom": {"O4": [5.79, 4.68, 1.03], "O5": [1.39, 9.34, 1.24], "O8": [2.07, 5.74, 6.51], "O9": [10.09, 6.06, 0.66], "O14": [5.54, 4.85, 3.76], "O16": [5.71, 7.98, 0.81], "O21": [2.02, 5.28, 7.89], "O23": [7.7, 6.56, 6.59], "O24": [1.01, 3.92, 10.1], "O26": [2.4, 5.84, 0.15], "O30": [2.72, 0.02, 10.56], "O37": [4.38, 6.22, 8.89], "O38": [1.73, 8.12, 8.6], "O41": [2.97, 8.48, 6.03], "O45": [2.11, 4.5, 2.98], "O51": [3.6, 8.59, 10.57], "O53": [7.95, 7.19, 1.1], "O55": [4.24, 8.94, 8.22], "O65": [4.09, 6.27, 2.08], "O66": [6.46, 9.64, 9.71], "O67": [5.22, 6.9, 6.5], "O70": [3.34, 8.73, 2.99], "Zr75": [7.63, 9.09, 0.36], "Zr77": [3.14, 7.19, 7.56], "Zr80": [0.09, 10.77, 0.57], "Zr82": [2.6, 9.94, 9.29], "Zr88": [4.1, 4.1, 2.3], "Zr98": [1.02, 3.88, 4.66], "Ba108": [3.51, 6.58, 4.46]}}, {"charge": "−1", "unpaired_electrons": 1, "carriers": "on or beside the defect", "formation_energy_in_r2scan_ev": 7.78, "correction_included_in_hse06_ev": -0.02, "bonds_of_the_added_Ba": "O at 2.44, O at 2.53, O at 2.59, O at 2.59, O at 2.60, O at 2.69, O at 2.80, O at 2.98 Å", "atoms_with_most_spin": [{"atom": "O8", "spin": 0.87, "from_the_added_atom_angstrom": 2.6, "bonds": "Zr at 2.22, Zr at 2.44, Ba at 2.59 Å"}], "other_minima": [{"uncorrected_energy_over_this_in_hse06_ev": 0.41, "unpaired_electrons": 1}], "unpaired_electrons_tried_in_either_method": [1], "starts": {"HSE06": 3, "r²SCAN": 10}, "largest_force_ev_per_angstrom": 0.017, "relaxed_positions_of_atoms_that_moved_over_0.15_angstrom": {"O4": [5.75, 4.66, 1.0], "O5": [1.4, 9.35, 1.25], "O8": [1.75, 5.88, 6.06], "O9": [10.07, 6.05, 0.65], "O14": [5.56, 4.85, 3.73], "O16": [5.7, 7.98, 0.77], "O23": [7.73, 6.58, 6.6], "O26": [2.41, 5.8, 0.22], "O32": [5.95, 7.88, 3.49], "O38": [1.67, 8.06, 8.61], "O41": [2.86, 8.39, 6.05], "O45": [2.09, 4.54, 2.97], "O51": [3.57, 8.56, 10.58], "O53": [7.94, 7.19, 1.07], "O65": [4.11, 6.29, 2.07], "O66": [6.42, 9.64, 9.67], "O67": [5.26, 6.9, 6.46], "O70": [3.33, 8.73, 3.0], "Zr73": [6.28, 6.37, 2.09], "Zr75": [7.6, 9.09, 0.32], "Zr77": [2.95, 7.0, 7.55], "Zr80": [0.09, 10.77, 0.57], "Zr82": [2.58, 9.89, 9.28], "Zr88": [4.07, 4.1, 2.28], "Zr98": [1.03, 3.98, 4.7], "Zr101": [3.99, 9.98, 6.45], "Ba108": [3.65, 6.6, 4.45]}}, {"charge": "−2", "unpaired_electrons": 0, "lowest_of_the_charges_tried_at_fermi_levels": "above 1.59 eV", "formation_energy_in_r2scan_ev": 8.63, "correction_included_in_hse06_ev": 0.11, "bonds_of_the_added_Ba": "O at 2.44, O at 2.47, O at 2.52, O at 2.58, O at 2.59, O at 2.71, O at 2.82, O at 3.00 Å", "unpaired_electrons_tried_in_either_method": [0], "starts": {"HSE06": 2, "r²SCAN": 8}, "largest_force_ev_per_angstrom": 0.032, "relaxed_positions_of_atoms_that_moved_over_0.15_angstrom": {"O4": [5.74, 4.67, 0.98], "O5": [1.41, 9.36, 1.25], "O8": [1.89, 5.8, 5.9], "O9": [10.06, 6.02, 0.63], "O14": [5.57, 4.86, 3.7], "O16": [5.7, 7.97, 0.72], "O21": [2.08, 5.08, 8.39], "O23": [7.79, 6.63, 6.61], "O32": [5.99, 7.92, 3.45], "O38": [1.65, 8.04, 8.53], "O41": [2.9, 8.4, 6.07], "O45": [2.1, 4.56, 2.96], "O51": [3.53, 8.5, 10.54], "O53": [7.94, 7.18, 1.06], "O55": [4.22, 8.96, 8.23], "O65": [4.12, 6.3, 2.05], "O66": [6.41, 9.64, 9.67], "O67": [5.36, 6.91, 6.37], "O70": [3.35, 8.76, 2.96], "Zr73": [6.28, 6.37, 2.08], "Zr75": [7.56, 9.08, 0.31], "Zr77": [2.76, 6.82, 7.42], "Zr80": [0.11, 10.76, 0.57], "Zr88": [4.05, 4.12, 2.28], "Ba108": [3.68, 6.65, 4.43]}}]}